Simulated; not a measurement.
{"formula": "Y2ScPt4Ga3", "space_group": "P-4m2", "property": "plasma frequency and Fermi velocity", "method": {"name": "r²SCAN", "program": "The DFT code and BoltzTraP2 26.3.1", "known_error": "In our tests on 28 metals, its plasma frequencies missed the measured ones by 13% in the median and were mostly too high, most of all in the magnets Fe and FeSn, at 1.7 and 2.6 times the measured."}, "notes": ["BoltzTraP2 interpolated the bands from 288 irreducible k-points. The sums over the Fermi surface are at 300 K, without spin–orbit coupling. The plasma frequency is Drude's, unscreened. All electrons are taken to have one mean free path λ, which isn't calculated. Correlations that make electrons heavier are left out."], "values": {"plasma_frequency_eV": 3.43, "rms_fermi_velocity_1e5_m_per_s": 3.85, "resistivity_times_mean_free_path_1e-16_ohm_m2": 17.8, "lowest_plasma_frequency_eV": 2.73, "highest_plasma_frequency_eV": 3.73, "resistivity_times_mean_free_path_along_best_axis_1e-16_ohm_m2": 14.6, "resistivity_times_mean_free_path_along_worst_axis_1e-16_ohm_m2": 31.9}, "structure": {"cell": {"a": 4.08, "c": 11.342}, "sites": [["Y", "2g", 0, 0.5, 0.2643], ["Sc", "1a", 0, 0, 0], ["Pt", "1c", 0.5, 0.5, 0.5], ["Pt", "1d", 0, 0, 0.5], ["Pt", "2g", 0, 0.5, 0.848], ["Ga", "1b", 0.5, 0.5, 0], ["Ga", "2g", 0, 0.5, 0.6306]], "relaxed_in": "r²SCAN", "starting_structure": "a calculated one from the Alexandria database"}, "ground_state": {"method": "r²SCAN", "program": "dft", "energy_above_hull_meV_per_atom": 75, "magnetic_order": "none"}, "notes_on_the_results": {"notes": ["The plasma frequency is 3.73 eV in the ab plane and 2.73 along c, with a root mean square of 3.43. On their own k-mesh, these sums have 0.57 states per eV and atom at the Fermi level.", "The resistivity times λ is 14.6 × 10⁻¹⁶ Ω m² in the ab plane and 31.9 along c, with a harmonic mean of 17.8."]}, "run_times": {"this_property": ["r²SCAN single point with band energies (10 atoms, 256 k-points, bands at 50 k-points): 19 s on 4 vCPUs (AMD EPYC).", "r²SCAN single point with band energies, 4 runs (10 atoms, 256 k-points): from 12 s (bands at 115 k-points) to 33 s (bands at 320 k-points) on 16 vCPUs (AMD EPYC), summing to 93 s.", "BoltzTraP2, band interpolation and Boltzmann transport, 3 runs (10 atoms, 9 bands): from 3 s (50 irreducible k-points) to 5 s (288 irreducible k-points) on 4 vCPUs, summing to 12 s.", "Together these used 27 vCPU-minutes."]}}